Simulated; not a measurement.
{"formula": "Sr2CoFeO6", "space_group": "I4/mmm", "property": "magnetic ordering temperature, exchange couplings and magnons", "method": {"name": "r²SCAN linear response, with a classical Monte Carlo", "program": "The DFT code and UppASD 6.0.2"}, "notes": ["The spins are turned slightly, with all the electrons free to relax, and the energy is mapped on E = −Σ J e·e over pairs of unit vectors, so a positive J favours parallel spins.", "The response leaves out the U with which the crystal was relaxed.", "The Curie–Weiss temperature is much rougher than an ordering temperature, and can have the wrong sign where couplings compete.", "A coupling's neighbours are the number of such pairs that an atom of its first site has, on average.", "An element's sites are numbered as they come in the structure.", "The remaining notes are on the crystal's structure and ground state.", "r²SCAN+U can choose the wrong magnetic order, or give one to a crystal that really has none."], "caution": "Some of these results are doubtful; see the notes after them.", "values": {"curie_temperature_K": 436, "mean_field_temperature_K": 880, "curie_weiss_temperature_K": 876, "model_keeps_the_order": true, "magnon_bandwidth_meV": 323, "mean_spins_with_what_they_induce_μB": {"Co": 3.26, "Fe": 3.74}, "chief_couplings": [{"pair": "Co–Fe", "distance_Å": 3.78, "neighbours": 2, "J_meV": 56.4}, {"pair": "Co–Fe", "distance_Å": 3.88, "neighbours": 4, "J_meV": 47.1}, {"pair": "Co–Co", "distance_Å": 5.42, "neighbours": 8, "J_meV": -2.5}, {"pair": "Co–Co", "distance_Å": 5.49, "neighbours": 4, "J_meV": -2.4}, {"pair": "Co–Co", "distance_Å": 7.77, "neighbours": 4, "J_meV": -9.9}, {"pair": "Fe–Fe", "distance_Å": 5.42, "neighbours": 8, "J_meV": -3.2}, {"pair": "Fe–Fe", "distance_Å": 7.56, "neighbours": 2, "J_meV": -7.4}]}, "structure": {"cell": {"a": 5.492, "c": 7.56}, "sites": [["Sr", "4d", 0, 0.5, 0.25], ["Co", "2a", 0, 0, 0], ["Fe", "2b", 0, 0, 0.5], ["O", "4e", 0, 0, 0.2367], ["O", "8h", 0.2592, 0.2592, 0]], "relaxed_in": "r²SCAN+U (U = 2.3 eV on Co and 2.5 eV on Fe)", "starting_structure": "a calculated one from the Alexandria database"}, "ground_state": {"method": "r²SCAN+U", "program": "dft", "energy_above_hull_meV_per_atom": 32, "magnetic_order": "ferromagnetic"}, "notes_on_the_results": {"notes": ["An oxide or a halide without a gap is often a false metal, whose couplings can be far from the real crystal's.", "In this calculation it is a metal. The moments on O1 (0.30 μB) and O2 (0.17 μB) count as induced, and not as spins. Induced moments are by Hirshfeld's partitioning.", "All of one atom's couplings add up to: Co +213, Fe +241 meV. The model fades them out between 12 and 24 Å, and each sum is of the faded ones, though the chief couplings are given whole.", "In the model this order is stable against every small turn, so no spiral, canting or other order lies lower.", "In one direction its order has next to no stiffness, since its layers or chains are hardly coupled or since couplings cancel, and a lone layer or chain of such spins never quite orders. So the Monte Carlo's figure is only an estimate: the temperature at which the order spreads across the finite sample that was simulated, or across one of its layers. Whether and where the real crystal orders would depend on its anisotropy and on quantum fluctuations, which are left out.", "The magnons are from linear spin-wave theory without anisotropy, and the long waves' energy doesn't go as the square of their wavevector, so no stiffness is given for them. The higher magnons would be broadened by the electrons' spin flips.", "The response is on a k-mesh of 729 points, with a smearing of 0.1 eV.", "A metal's distant couplings converge slowly. In our test on 142 metals of up to 16 atoms, by the force theorem, a k-mesh 1.5 times as fine, with the couplings faded out by 36 Å, changed the mean-field temperature by a median 1%. It changed those stiffnesses and magnon speeds that we would give as values by a median 3%, and one in ten by over 14%, and it reversed the order's stability against small turns in 9 of the metals.", "The remaining notes are on the crystal's structure and ground state.", "The Co and Fe ions lie on a symmetry axis and, by a rough count from the net moment, may have their d level partly filled, and no run started from a Jahn–Teller distortion that alternates from ion to ion. So r²SCAN+U could have missed a gap that needs such a distortion, or an order of the orbitals or charges.", "The crystal comes out as a metal with its U, which suits insulators: a U favours moments, and an order of charges or orbitals that would open a gap can be missed."]}, "run_times": {"this_property": ["r²SCAN single point (10 atoms, 5×5×5 k-mesh, spin-polarised, light settings): 14 s on 4 vCPUs (AMD EPYC).", "r²SCAN single point with exchange couplings (10 atoms, 9×9×9 k-mesh, spin-polarised): 3.8 min on 4 vCPUs (Intel Xeon).", "UppASD, classical Heisenberg Monte Carlo temperature scan with the model's ground state and spin waves (2 spins and 1,028 couplings per cell, supercells of some thousands of spins): 9.3 min on 2 vCPUs (Intel Xeon).", "Together these used 34 vCPU-minutes."]}}